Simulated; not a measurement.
{"formula": "NaInCl2F2", "space_group": "P2/c", "property": "spin–orbit splittings at the band edges", "method": {"name": "r²SCAN with spin–orbit coupling", "program": "dft", "known_error": "In our tests on 11 semiconductors with no atom heavier than tellurium, r²SCAN's split-off energies were typically 5% under the measured ones (in Carrier and Wei, arXiv:cond-mat/0403409), while its gaps are usually too narrow, and its spin splittings have had only one test against measurement (Sakano et al., arXiv:1205.3005)."}, "notes": ["The bands, and so the gap, were made self-consistent with spin–orbit coupling, with no atom moved.", "The crystal has an inversion, which with time reversal keeps every level twofold, so no band's spins are split.", "The remaining notes are on the crystal's structure and ground state.", "The gap of a halide in r²SCAN is typically 25 to 35% too narrow, by our tests."], "values": {"r²SCAN_gap_without_the_coupling_eV": 4.14, "r²SCAN_gap_with_the_coupling_eV": 4.14, "valence_top_at": "Γ", "conduction_bottom_at": "Γ", "valence_spin_splitting_meV": 0, "valence_spin_splitting_coefficient_α_eV_Å": 0, "conduction_spin_splitting_meV": 0, "conduction_spin_splitting_coefficient_α_eV_Å": 0}, "structure": {"cell": {"a": 5.834, "b": 6.506, "c": 6.379, "beta": 106.89}, "sites": [["Na", "2e", 0, 0.0521, 0.25], ["In", "2f", 0.5, 0.6656, 0.25], ["Cl", "4g", 0.257, 0.3688, 0.0172], ["F", "4g", 0.25, 0.1251, 0.586]], "relaxed_in": "r²SCAN", "starting_structure": "a calculated one, made by putting other elements into a structure from the Materials Project or the Crystallography Open Database and relaxing it with the learned potential PET-OMat"}, "ground_state": {"method": "r²SCAN", "program": "dft", "energy_above_hull_meV_per_atom": 43, "magnetic_order": "none"}, "notes_on_the_results": {"notes": ["Without the coupling, neither edge is a threefold level that lies clear of the other bands, so no split-off energy is given."]}, "run_times": {"this_property": ["r²SCAN+SOC single point with band energies (12 atoms, 40 k-points, with a search for the band edges over many further k-points): 17 s on 16 vCPUs (Intel Xeon)."]}}